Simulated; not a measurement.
{"formula": "TbFe3(BO3)4", "space_group": "P3_121", "property": "orbital make-up of the electronic states", "method": {"name": "r²SCAN+U (U = 2.5 eV on Fe), with Löwdin's projections of the states", "program": "our DFT code", "known_error": "In our tests on eleven compounds of Cr to Ni, VASP's U, which acts on other orbitals than our DFT code's, gave the d states 1 to 9 points more of the valence edge, in one made the lowest empty state another band's, and moved the d states' centre up by up to 0.4 eV and the anion's p down by up to 0.6 in the five where those were compared, while another choice of orbitals often changes a share by 10 to 60% of itself."}, "notes": ["Our DFT code projects the states on free atoms' orbitals, made orthogonal by Löwdin's method, and our own script averages over energy, so counts and shares are approximate.", "A shell's centre is the mean energy of the middle 80% of its filled states, over all its element's atoms, and its marks are the means around their 10% and 90% points. Its count includes its share of the bonds, so a formally empty shell has one too.", "What a shell has below the lowest energy that is counted, as in the 2s bands of N, O and F, is left out, so its count can be short.", "Energies are from the valence-band top, and states are counted down to −12 eV. A shell may have gaps between its marks, so its centre is a mean and needn't be a level. Weight in a distant band can pull a mark far out, and the centre too.", "The U lowers the filled states of the shell that it acts on and raises the empty ones, so these figures depend on its size.", "The shares of the highest filled and the lowest empty state are means over any states that are degenerate with them. Those within 0.3 eV can differ, since a flatter band nearby can outweigh that state.", "The rest of the states lies in shells that aren't named, such as most elements' outer s, or in no orbital, as between the atoms. Most metals' empty p shells aren't projected on, so their neighbours' counts and shares take in part of that weight.", "The d shell of Tb is wide enough to take in part of the neighbours' states, so its weight in the filled states can be too high.", "The remaining notes are on the crystal's structure and ground state.", "Tb is calculated as trivalent, with its 4f electrons held in the core, so their moment and levels are left out. Its PAW file is pslibrary's, regenerated with an added f projector that was set by agreement with VASP.", "Tb's filled 4f level can really lie above the anions' bands, and narrow the gap greatly.", "In our tests on oxides, the gap in r²SCAN with a U missed measured ones by 0.5 eV on average, and was about as often too wide as too narrow.", "r²SCAN+U can choose the wrong magnetic order, or give one to a crystal that really has none."], "values": {"filled_shells": {"Tb 5d": {"electrons_per_atom": 1.1, "centre_eV": -3.4, "lower_mark_eV": -6.2, "upper_mark_eV": -1.3}, "Fe 3d": {"electrons_per_atom": 5.6, "centre_eV": -5.83, "lower_mark_eV": -7.5, "upper_mark_eV": -2.0}, "B 2p": {"electrons_per_atom": 1.0, "centre_eV": -4.8, "lower_mark_eV": -6.8, "upper_mark_eV": -2.6}, "O 2p": {"electrons_per_atom": 5.0, "centre_eV": -3.15, "lower_mark_eV": -6.6, "upper_mark_eV": -0.8}}, "shares_within_0.3_eV_of_the_valence_band_top_percent": {"O 2p": 86, "Fe 3d": 10, "Tb 5d": 1, "the rest": 3}, "shares_within_0.3_eV_of_the_conduction_band_bottom_percent": {"Fe 3d": 92, "O 2p": 6, "B 2p": 1, "the rest": 1}, "shares_of_the_highest_filled_state_percent": {"O 2p": 87, "Fe 3d": 10, "Tb 5d": 1, "the rest": 2}, "shares_of_the_lowest_empty_state_percent": {"Fe 3d": 92, "O 2p": 4, "B 2p": 2, "Tb 5d": 1, "the rest": 1}}, "structure": {"cell": {"a": 9.535, "c": 7.578}, "sites": [["Tb", "3a", 0.3352, 0, "1/3"], ["Fe", "3a", 0.8835, 0, "1/3"], ["Fe", "6c", 0.2107, 0.663, 0.9869], ["B", "3b", 0.3317, 0, "5/6"], ["B", "3b", 0.7784, 0, "5/6"], ["B", "6c", 0.127, 0.6775, 0.4829], ["O", "3b", 0.1877, 0, "5/6"], ["O", "3b", 0.9221, 0, "5/6"], ["O", "6c", 0.0053, 0.5313, 0.8534], ["O", "6c", 0.1224, 0.8171, 0.5113], ["O", "6c", 0.1452, 0.4747, 0.1562], ["O", "6c", 0.1471, 0.7852, 0.1467], ["O", "6c", 0.2793, 0.699, 0.4544]], "relaxed_in": "r²SCAN+U (U = 2.5 eV on Fe)", "starting_structure": "a calculated one from the Materials Project"}, "ground_state": {"method": "r²SCAN+U", "program": "our DFT code", "energy_above_hull_meV_per_atom": 18, "magnetic_order_without_4f_moments": "antiferromagnetic"}, "run_times": {"this_property": ["Our DFT code, r²SCAN+U single point with density of states (120 atoms, 3×3×3 k-mesh, 196-point k-mesh for the density of states, spin-polarised): 29 min on 16 vCPUs (Intel Xeon)."]}}